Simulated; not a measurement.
{"formula": "Sn3WO6", "space_group": "C2/c", "property": "vacancy", "of": {"defect": "Sn vacancy", "site": ["Sn", "8f", 0.1668, 0.1494, 0.8844], "charge": 0}, "method": {"name": "r²SCAN+rVV10 supercell, relaxed in a fixed cell", "program": "dft", "known_error": "In 25 pure metals the vacancy's energy was 0.3 eV from the measured one on average and up to 1.1 eV off, and five vacancies other than O's in compounds with a gap were 0.2 to 1.1 eV too low; no alloy or metallic compound was checked, and of magnetic compounds only two oxides, whose O vacancies were 0.3 and 0.9 eV too high."}, "notes": ["It is in a supercell of 120 atoms that repeats every 12.7 Å.", "Only the neutral defect was calculated, though in a crystal with a gap a charged one may cost less.", "An element's sites are numbered in the order in which the structure lists them.", "The values leave out spin–orbit coupling.", "The remaining notes are on the crystal's structure and ground state.", "The gap in r²SCAN+rVV10 is typically 20 to 30% too narrow, by our tests."], "caution": "Some of these results are doubtful; see the notes after them.", "values": {"formation_energy_with_its_atom_put_in_its_element_eV": 1.99, "element_as": "grey Sn (space group Fd-3m)", "change_of_net_moment_muB": 0.0}, "structure": {"cell": {"a": 12.684, "b": 8.04, "c": 13.693, "beta": 111.49}, "sites": [["Sn", "8f", 0.0733, 0.1262, 0.1171], ["Sn", "8f", 0.1624, 0.4364, 0.3721], ["Sn", "8f", 0.1668, 0.1494, 0.8844], ["W", "8f", 0.0792, 0.3689, 0.5913], ["O", "8f", 0.0441, 0.1453, 0.5432], ["O", "8f", 0.0455, 0.4004, 0.0796], ["O", "8f", 0.0634, 0.3568, 0.8799], ["O", "8f", 0.1707, 0.3417, 0.722], ["O", "8f", 0.1869, 0.3926, 0.5307], ["O", "8f", 0.2101, 0.1407, 0.0596]], "relaxed_in": "r²SCAN+rVV10", "starting_structure": "a calculated one from the Materials Project"}, "ground_state": {"method": "r²SCAN+rVV10", "program": "dft", "energy_above_hull_meV_per_atom": 35, "magnetic_order": "none"}, "notes_on_the_results": {"notes": ["Of the sites that DFT relaxed, the cheapest is Sn3. With no atom moved, it would take 5.03 eV in a run without spin, and perhaps far less with spin.", "Relaxing moves the nearest atoms: 3 O by between 0.32 Å inwards and 0.43 Å outwards. The distances that shorten by 0.4 Å or more, to under 3.6 Å, are 1 O–Sn from 2.74 to 2.04 Å, 1 O–Sn from 3.75 to 2.11 Å, 1 O–Sn from 2.75 to 2.16 Å, 1 Sn–Sn from 3.67 to 3.11 Å, 1 Sn–W from 3.92 to 3.44 Å, 1 O–Sn from 3.74 to 3.33 Å and 2 more, which may include new bonds. Further out, 2 Sn and 1 O move by 0.6 to 1.3 Å.", "The crystal's gap in r²SCAN+rVV10 is 2.09 eV, and the vacancy leaves no level deep in it, and no free electrons or holes.", "A learned potential (PET-OMat) gave DFT its first guesses, and found no other low minimum by pushing the atoms around this vacancy. From the undistorted crystal, DFT reached the same energy. 11 further starting structures for DFT had a new bond between two of the vacancy's anions. Those gave no clearly lower form. Also relaxed: Sn2 from its first guess, 0.62 eV higher (its largest move is Sn's 1.11 Å and its shortest new contact is O–Sn at 1.97 Å); Sn1 from its first guess, 0.89 eV higher (its largest move is O's 0.95 Å and its shortest new contact is O–Sn at 2.03 Å); Sn1 from the undistorted crystal, 1.36 eV higher (its largest move is O's 0.63 Å and its shortest new contact is O–Sn at 2.11 Å); Sn2 from a starting structure with bonded anions, 2.37 eV higher; Sn1 from a starting structure with bonded anions, 3.20 eV higher; Sn1 from a starting structure with bonded anions, 3.58 eV higher; Sn3 from a starting structure with bonded anions, 3.61 eV higher; Sn2 from a starting structure with bonded anions, 3.75 eV higher; Sn1 from a starting structure with bonded anions, 3.81 eV higher; Sn2 from a starting structure with bonded anions, 3.84 eV higher; Sn3 from a starting structure with bonded anions, 3.90 eV higher.", "The crystal lies above a mixture that has elemental Sn, so Sn's chemical potential in it may be above the element's, which would raise the energy by as much."]}, "run_times": {"this_property": ["The learned potential PET-OMat, relaxations of a supercell with a vacancy (119 atoms, 3 defect positions): 5.4 min on 16 vCPUs (Intel Xeon).", "r²SCAN+rVV10 relaxation in a fixed cell, 18 runs (5 k-points): from 97 s (120 atoms, 11 steps) to 6.0 min (119 atoms, 24 steps) on 16 vCPUs, summing to 62 min.", "r²SCAN+rVV10 single point, 40 runs: from 9 s (40 atoms, 15 k-points) to 3.1 min (119 atoms, 5 k-points, spin-polarised) on 16 vCPUs, summing to 59 min.", "Together these used 34 vCPU-hours.", "Its runs, timed or not, include those on the perfect crystal, but not any shared ones behind its element's energy."]}}